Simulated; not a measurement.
{"formula": "BN", "space_group": "P6_3/mmc", "property": "point defect", "of": {"defect": "interstitial Mg"}, "method": {"name": "r²SCAN+rVV10 supercell at one k-point, searched from several starting structures in PBEsol, corrected for its size, and set against HSE06's band edges", "program": "VASP 6.6.1, with our DFT code for the band edges and the permittivity, and pydefect 0.10.1 for the correction", "known_error": "This sort of defect wasn't checked systematically, but donors' levels deeper than 0.1 eV were 0.4 eV from measured ones on average, and anion vacancies' 0.6 eV; formation energies were 0.5 eV off for Schottky and Frenkel pairs, nearly all in halides, and a like calculation of neutral oxygen vacancies was 0.8 eV off."}, "notes": ["Charges from +2 to 0 were calculated, in a supercell of 96 atoms whose images lie 9.9 Å apart. There, at one mean-value k-point, away from Γ, VASP relaxed four defect structures with PBEsol, and then, with r²SCAN+rVV10, the best at each charge that the defect held. A relaxation stops, often at its first step in the second functional, once it is predicted to gain under 4 meV more in the first or 8 meV in the second, and that gain is counted. One that runs out of steps may have up to 50 meV left. The size correction (after Kumagai and Oba) uses a static permittivity of 3.2 to 6.3 by axis.", "Only its likeliest places were calculated, so a lower one may have been missed. Only the nearest neighbours are listed, so longer bonds may be left out.", "The remaining notes are on the crystal's structure and ground state.", "The gap in r²SCAN+rVV10 is typically 20 to 30% too narrow, by our tests."], "caution": "Some of these results are doubtful; see the notes after them.", "structure": {"cell": {"a": 2.501, "c": 6.526}, "sites": [["B", "2c", "1/3", "2/3", 0.25], ["N", "2d", "1/3", "2/3", 0.75]], "relaxed_in": "r²SCAN+rVV10", "starting_structure": "a measured one from the Crystallography Open Database"}, "values": {"stable_charges": null, "transition_levels": null, "formation_energy_with_fermi_level_at_valence_band_top_eV": null, "formation_energy_with_fermi_level_in_mid_gap_eV": null}, "ground_state": {"method": "r²SCAN+rVV10", "program": "our DFT code", "energy_above_hull_meV_per_atom": 0, "magnetic_order": "none"}, "notes_on_the_results": {"notes": ["The band edges are HSE06's, by our DFT code, 5.5 eV apart. Aligned by the mean electrostatic potential, HSE06's valence-band top lies 0.54 eV below r²SCAN+rVV10's, and its conduction-band bottom 0.23 eV above r²SCAN+rVV10's, whose gap is 4.76 eV with the supercell's settings. Unless it is said below, a deep level stays put while those edges move, so its depth changes by that edge's shift.", "The defect's levels aren't settled, since at a charge of 0 the whole cell rearranged. Started from the same rearrangement, the perfect supercell gains nothing that matters in PBEsol, so the rearrangement is the defect's own, and reaches too far for this cell.", "The study goes on without counting those runs of the defect, so none of the numbers below is settled. That leaves no calculated state at a charge of 0, though one there may be stable. It may lie far lower, so any formation energy below may be far too high, and any charge beyond those that were calculated is a guess. As the Fermi level rises through the gap, the defect's charge goes from +2 to +1, then 0. (+2/+1) lies 3.38 eV above the valence-band top and 2.13 eV below the conduction-band bottom: its electron traps itself on and around one B (one with 3 N neighbours). That comes from the closed shell's own orbital, counted from the band edge, which avoids the self-interaction that spreads such a carrier. This level moves with that edge, so HSE06's shift is no part of its depth. In our tests an electron that spreads this far over its neighbours came out up to 1 eV deeper than in HSE06, where that charge often wasn't stable. (+1/0) isn't settled: at a charge of 0, a state that holds its electron may be missing. It isn't known whether the defect can turn negative.", "At a charge of +2, it has 6 N at 2.26 Å and 6 B at 2.39 Å. At a charge of +1 the defect has the trapped electron. 28% of its orbital is on one B, with 15% on one Mg and 30% in all on three N nearby. The B's 3 bonds to N, of 1.42 to 1.47 Å, lengthen by 0.04 Å. The B moves 0.32 Å relative to those neighbours.", "Formation energy, not settled: 2.77 eV with the Fermi level in mid-gap (−2.75 eV at the valence-band top and 5.91 eV or less at the conduction-band bottom), under the conditions of growth that favour the defect most, with a chemical potential, counted from the element at 0 K, of 0.00 eV for Mg, in equilibrium with elemental Mg. Where the energy is below zero, the defect would form until it had moved the Fermi level.", "At a charge of +1 the defect can capture a hole from the valence-band top, which frees 3.38 eV. Its luminescence isn't settled, since its levels aren't, so these numbers are only for information. The atoms then move, by 1.8 amu^½ Å in mass-weighted distance, and give 1.36 eV to phonons, so the emission peaks at 2.03 eV. Of that relaxation, 0.14 eV is the correction for the cell's size, mostly for the ions' polarisation beyond it. The motion and its forces are only those within the cell. By the forces that set off that motion, the phonons' mean energy is 102 meV, and so the Huang–Rhys factor is 13. That makes the band 0.88 eV wide at half its height in the cold, and 0.89 eV at 300 K. The two states' parabolas cross 0.76 eV up, which is the classical barrier to capture without light. Any error in HSE06's gap passes into these energies.", "At a charge of 0 at least one starting structure didn't settle, or rearranged the whole cell, and is left out.", "These further numbers aren't settled. A state at a charge of 0 isn't counted, since the whole cell rearranged. If it is counted, then by r²SCAN+rVV10's own states, at +2, +1 and 0, without the trapped one, (+1/0) lies 1.10 eV below the conduction-band bottom.", "No functional gave this defect settled charges or levels, so there are none to compare.", "Across a series of dopants between the atoms in this crystal, r²SCAN+rVV10, HSE06 and DD-RSH-CAM agree on the trend of the levels that all three give as values. Among 7 dopants, 41 pairs of those levels have the same charges and lie at least 5% of the gap apart in some functional, and all three put 41 of these pairs in the same order. That leaves out any level that one of them doesn't settle, on which they may agree less. On whether a dopant can turn positive, negative, both or neither anywhere in the gap, they agree for 7 of the 7 whose stable charges all three give."]}, "run_times": {"this_property": ["Our DFT code, r²SCAN single point, 2 runs (4 atoms): 3 s (324 k-points) and 7 s (1,350 k-points) on 4 vCPUs.", "Our DFT code, r²SCAN single point with band energies, 4 runs (4 atoms): from 2 s (720 k-points, bands at 4 k-points) to 4 s (324 k-points, bands at 140 k-points) on 4 vCPUs, summing to 12 s.", "Our DFT code, HSE06 single point with band energies (4 atoms, 192 k-points, bands at 6 k-points): 12 s on 16 vCPUs (AMD EPYC).", "Our DFT code, r²SCAN DFPT Γ-point phonons, permittivity and Born charges with their ground state (4 atoms, 324 k-points, further k-points of its own for the field's response): 8 s on 4 vCPUs (Intel Xeon 6975P-C).", "pydefect, finite-size charge corrections, 12 runs: 2 to 5 s each on 4 vCPUs (Intel Xeon), summing to 32 s.", "Its runs, timed or not, include those on the perfect crystal, and any on an element, but not those behind its hull of competing phases."]}}